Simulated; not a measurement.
{"formula": "ZrPtGe", "space_group": "F-43m", "property": "piezoelectric response", "method": {"name": "r²SCAN, from the Berry phases and stresses of strained cells, the Born charges and the vibrations at Γ, at 0 K", "program": "dft", "known_error": "In our tests of r²SCAN on three crystals like wurtzite, d₃₃ was 2 to 20% from the measured one, and a soft crystal's coefficients, or those whose electrons' and atoms' parts largely cancel, can be much further off."}, "notes": ["The coefficients are the independent ones of one domain, in Voigt's notation, with x along a and y in the plane of a and b. e is for a held strain, and d for a free crystal. Both change sign in the inverted crystal.", "The values leave out spin–orbit coupling.", "The remaining notes are on the crystal's structure and ground state.", "In an intermetallic compound, boride, carbide or silicide of a transition metal, the gap in r²SCAN can be too wide as well as too narrow.", "With spin–orbit coupling a gap in r²SCAN is usually too narrow, so it needn't be nearer the real one than the gap without."], "caution": "Some of these results are doubtful; see the notes after them.", "structure": {"cell": {"a": 6.17}, "sites": [["Zr", "4a", 0, 0, 0], ["Pt", "4c", 0.25, 0.25, 0.25], ["Ge", "4b", 0.5, 0.5, 0.5]], "relaxed_in": "r²SCAN", "starting_structure": "a calculated one from the Alexandria database"}, "values": {"largest_longitudinal_e_C_per_m2": 0.5, "largest_longitudinal_d_pC_per_N": 3.1, "largest_shear_d_pC_per_N": 5.4, "size_of_hydrostatic_d_pC_per_N": 0.0, "largest_longitudinal_g_mV_m_per_N": 17.8, "largest_thickness_coupling_k2_percent": 0.5, "largest_shear_thickness_coupling_k2_percent": 1.3, "largest_clamped_film_e31f_C_per_m2": 0.46, "largest_harvesting_figure_GPa": 1.2, "e_C_per_m2": {"e14": 0.43}, "d_pC_per_N": {"d14": 5.4}, "elastic_constants_GPa": {"C11": 225, "C12": 124, "C44": 80.4}}, "ground_state": {"method": "r²SCAN", "program": "dft", "energy_above_hull_meV_per_atom": 0, "magnetic_order": "none"}, "notes_on_the_results": {"notes": ["The longitudinal e is largest in size along [111], at +0.50 C/m². Of that, −0.14 comes from the electrons with the atoms held, and +0.64 from the atoms' shifts, to which the vibration at 211 cm⁻¹ (75% Zr and 17% Pt, by kinetic energy) gives +0.73.", "A plate's most nearly longitudinal thickness vibration has a coupling k² of up to 0.5%, with the plate's normal along [111]. Along it, the static permittivity with the cell held is 19.5, and the stiffness against stretching is 265 GPa. A shear thickness vibration's k² is up to 1.3%, with the normal along [110]. Its motion is along (x, y, z) = (0.00, 0.00, 1.00), with an e of 0.43 C/m² in size and a stiffness at zero field of 80.4 GPa. The static permittivity along that normal is 19.5.", "In a film that its substrate holds in the plane, the transverse coefficient e₃₁,f, which is the charge on its faces for a stretch in the plane, is up to 0.46 C/m² in size, with the film's normal along (x, y, z) = (0.53, 0.53, 0.66). With that normal, e₃₁,f is −0.46 C/m² for a stretch along (x, y, z) = (0.71, −0.71, 0.00), against −0.40 for one across that. Of the −0.46, +0.13 comes from the electrons with the atoms held, and −0.59 from the atoms' shifts, to which the vibration at 211 cm⁻¹ (75% Zr and 17% Pt, by kinetic energy) gives −0.66. The harvesting figure e₃₁,f²/ε is up to 1.2 GPa, with the normal along (x, y, z) = (0.53, 0.53, 0.66), where the film's relative permittivity is 19.6.", "In size, the largest longitudinal d is 3.1 pC/N, along [111]. The largest voltage coefficient g of a plate with electrodes on its faces, which is d over the free crystal's permittivity, both along its normal, is 17.8 mV m/N, along [111]. The largest shear coefficient of any cut is 5.4 pC/N in size, with the field along [001], and the shear in the plane normal to the field. The crystal isn't polar, so an equal pressure on all sides gives no polarisation.", "A run warned that its k-mesh is coarse for the Berry phase, since the states at two neighbouring points overlap by only 0.78. So e and the figures that follow from it may be off, by an amount that we haven't tested."]}, "run_times": {"this_property": ["r²SCAN DFPT Γ-point phonons, permittivity and Born charges with their ground state (3 atoms, 6×6×6 k-mesh, further k-points of its own for the field's response): 23 s on 4 vCPUs (Intel Xeon).", "r²SCAN single point with Berry-phase polarisation, 3 runs (3 atoms, 6×6×6 k-mesh): 5 to 7 s each on 4 vCPUs (Intel Xeon), summing to 19 s.", "Together these used 2.8 vCPU-minutes."]}}